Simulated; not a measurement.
{"material": "amorphous SiO₂/largely crystalline HfO₂ with an oxide layer of 50% Po and 50% Y, at 3.6×10¹⁴ cations/cm²", "family": "thinner and thicker dipole layers between amorphous silica and largely crystalline hafnia", "design": {"dopant": "Y", "codopant": "Po", "share": 50, "cations": 4}, "added_cations_1e14_per_cm2": {"Po": 1.81, "Y": 1.81}, "method": "Learned potentials made this structure. NEP89 quenched the two films, and PET-MAD relaxed them, and then, with every mass set to 25 u, melted the middle of the stack at 5000 K, held it at 3200 K for 4.5 ps, cooled it to 1400 K in 9 ps and then to 100 K, and relaxed it. r²SCAN at 500 eV (PAW, Γ point, dipole correction) then relaxed it for up to 12 steps, towards 0.12 eV/Å. Atoms tagged 0 stayed where the potentials put them, and those tagged 2 moved as one body. The undoped stacks' and crystalline oxides' values were calculated beforehand in the DFT code, with the same PAW files. A threshold shift is the vacuum step of a blank, which is the same stack with a layer of HfO₂, less this stack's. The blank's layer has as many cations as this one. What HSE06 adds to the blank is taken from a blank with eight. No cell was tested for whether bonds still join the silica to the hafnia.", "check_against_measurements": "At this dose the method failed its check. With La, Al and Y, mean shifts from the blank were 0.165 V off, where predicting no shift gives 0.166, though the three came out in the measured order. From the stack with no layer, which wasn't the check's zero, they were 0.05 V off. The measured values were interpolated or scaled from other doses, and the other elements and quantities are unchecked at this one. No measured shift was compared for Po. Measured with Y alone, in other stacks: −0.14 V for 0.1 nm of its oxide, and −0.22 V for 0.7 nm (Zheng et al., IEEE Transactions on Electron Devices, 2022).", "limits": "There is no silicon channel, gate metal or fixed charge, and the layer was put at the interface by hand. The potentials have no explicit long-range electrostatics. PET-MAD's energies favour large dipoles more than r²SCAN's do, so it probably exaggerates differences between layers. The slab's free faces can set its gap. The melt's height is fixed by an assumed volume for each oxide, which the added thickness mostly repeats.", "note": "This is one small glass. Its step scatters from glass to glass by 0.6 to 1.2 V, depending on the layer, so only the mean of many is a prediction. A state's shares are as the DFT code divides it among the atoms, and another division would give other shares.", "zero_of_the_shifts": "The blank only adds HfO₂ to HfO₂, which should shift nothing, yet its vacuum step lies 0.21 ± 0.05 V from that of the stack with no layer, for an unknown cause. So the zero of these shifts is unsure by about that much, and those from the blank were mostly more negative than the measured ones.", "threshold_shift_of_all_cells_V": {"mean": -0.517, "standard_error": 0.073, "cells": 127, "mean_from_the_stack_with_no_layer": -0.297}, "r2SCAN": {"vacuum_step_hafnia_less_silica_eV": -0.076, "slab_gap_eV": 3.583, "highest_filled_state_shares": {"O": 0.96, "Si": 0.0, "Hf": 0.04, "Po": 0.0, "Y": 0.0}, "lowest_empty_state_shares": {"O": 0.48, "Si": 0.02, "Hf": 0.08, "Po": 0.41, "Y": 0.0}, "threshold_shift_V": -1.312, "largest_force_left_eV_per_angstrom": 0.098, "dopants": {"Po": {"effective_coordination_number": 4.12, "oxygen_bond_angstrom": 2.117, "share_of_its_oxygens_on_Si": 0.33, "share_of_its_oxygens_on_Hf": 0.67}, "Y": {"effective_coordination_number": 3.94, "oxygen_bond_angstrom": 2.2, "share_of_its_oxygens_on_Si": 0.67, "share_of_its_oxygens_on_Hf": 0.44}}, "Si_O_Si_bridges": 42, "oxygens_on_one_Si": 12, "O_O_bonds": 0}, "structure_from_the_learned_potentials": {"cell_angstrom": [10.5, 10.5, 28.0], "elements": "O O Si O Si O O O O O Si Si O O O O O O O Si O O Si O O O O O Si O O O O Si O Si O Si O O Si O O O Si O O O Si O Si Si Si Si Si O O O O O O O O O Si Si Si Si O Si O Si O O O Hf O O O O O O O Hf Hf O O O O O Hf Hf O O O O O O Hf Hf O O Hf O Hf O O Hf Hf O Hf Hf O O Hf O Hf O O Hf O O O O O O Hf O Hf O O Hf O O O Hf O Hf Hf O O Hf Hf O Po O O Po O O O O Y O Y", "tags": "11101100100001111100010011001010101110101001101101000000001100000111111121221212111222211121221111211111122112211222122221212222112211121122211211111111111", "positions_angstrom": [[1.853, 3.374, 12.27], [10.119, 4.672, 9.42], [2.398, 0.407, 9.539], [2.556, 7.418, 8.775], [2.524, 1.949, 12.006], [8.191, 0.618, 13.636], [2.048, 0.667, 7.948], [3.734, 3.728, 6.014], [1.614, 9.514, 9.989], [0.396, 8.59, 7.73], [4.088, 7.032, 8.424], [5.14, 9.681, 6.895], [4.251, 5.845, 7.337], [4.057, 2.271, 11.602], [4.687, 8.268, 12.127], [7.69, 4.5, 12.665], [0.255, 7.32, 10.022], [0.331, 5.357, 11.754], [7.866, 5.01, 7.625], [4.957, 4.532, 6.699], [5.914, 10.472, 8.097], [8.17, 0.022, 9.439], [1.022, 4.642, 8.588], [4.654, 8.32, 7.634], [6.201, 1.564, 10.239], [6.387, 8.728, 10.203], [7.579, 8.41, 7.926], [7.849, 2.363, 8.364], [9.25, 1.272, 12.477], [9.134, 9.117, 5.853], [2.463, 0.753, 13.144], [1.551, 3.405, 7.676], [7.05, 4.281, 10.016], [1.189, 8.236, 9.078], [10.418, 9.908, 14.623], [10.036, 5.928, 10.478], [9.183, 6.812, 17.039], [7.139, 3.821, 8.444], [1.528, 5.201, 14.572], [9.204, 5.132, 5.482], [1.822, 4.772, 11.457], [6.347, 9.361, 5.82], [3.873, 10.435, 6.222], [2.103, 4.763, 9.827], [2.31, 6.294, 13.668], [7.524, 7.031, 5.739], [6.264, 6.346, 11.7], [1.775, 1.446, 10.612], [2.306, 0.413, 6.364], [3.951, 0.222, 10.007], [7.704, 5.474, 6.077], [7.001, 9.549, 8.92], [0.225, 5.644, 5.87], [2.143, 3.384, 6.134], [7.676, 8.526, 6.3], [5.615, 3.677, 7.915], [6.231, 4.824, 5.67], [2.024, 1.841, 5.631], [4.766, 6.696, 9.802], [8.579, 2.002, 11.155], [0.423, 7.21, 5.414], [0.58, 5.734, 7.464], [1.295, 9.807, 5.698], [1.266, 4.502, 5.305], [0.193, 8.676, 6.138], [5.516, 7.541, 10.937], [7.372, 5.236, 11.289], [7.768, 1.548, 9.831], [8.535, 6.269, 10.806], [8.905, 10.488, 14.982], [5.405, 0.306, 12.443], [4.96, 1.029, 11.078], [9.182, 6.959, 20.86], [3.972, 1.103, 19.044], [7.432, 9.712, 22.634], [5.685, 8.423, 22.254], [4.839, 1.514, 16.484], [2.187, 4.439, 20.67], [2.797, 2.577, 15.038], [3.936, 2.029, 22.693], [0.321, 5.985, 18.967], [2.468, 9.125, 15.597], [5.146, 3.648, 17.99], [9.188, 3.18, 22.258], [0.434, 0.595, 21.16], [5.69, 4.431, 20.674], [0.438, 2.029, 22.687], [4.796, 9.417, 14.964], [0.349, 1.078, 19.056], [7.659, 3.079, 18.003], [9.183, 8.424, 22.252], [9.108, 1.633, 18.094], [3.93, 9.713, 22.628], [7.434, 7.271, 22.681], [6.937, 5.49, 16.651], [9.98, 10.467, 11.894], [3.86, 6.036, 19.132], [7.565, 5.852, 19.027], [7.434, 5.84, 21.154], [7.152, 5.032, 14.524], [5.479, 7.548, 17.33], [4.014, 5.51, 16.704], [3.884, 7.549, 16.061], [10.197, 3.288, 17.399], [9.419, 7.871, 18.838], [3.931, 7.273, 22.68], [3.934, 4.468, 22.626], [5.653, 5.59, 18.299], [2.136, 1.769, 18.501], [0.43, 9.714, 22.625], [3.932, 5.842, 21.154], [3.298, 0.631, 15.335], [7.406, 0.789, 18.96], [7.438, 2.027, 22.695], [3.935, 0.595, 21.166], [0.436, 4.47, 22.622], [2.181, 5.485, 18.292], [5.688, 9.682, 20.676], [2.185, 6.962, 20.856], [5.688, 3.177, 22.261], [2.187, 1.709, 20.872], [8.906, 4.485, 15.419], [5.684, 6.956, 20.864], [7.806, 8.641, 18.24], [2.182, 9.685, 20.67], [9.186, 4.434, 20.671], [2.187, 3.181, 22.256], [5.687, 1.706, 20.879], [4.192, 3.596, 16.067], [9.045, 0.99, 16.239], [9.185, 1.71, 20.874], [7.436, 0.592, 21.167], [0.182, 8.998, 17.79], [1.359, 7.608, 13.479], [3.715, 6.718, 14.35], [2.183, 8.425, 22.25], [2.4, 3.586, 17.711], [5.764, 1.796, 18.346], [0.433, 5.844, 21.148], [7.439, 4.468, 22.629], [9.178, 9.685, 20.674], [8.759, 4.739, 17.501], [7.345, 7.674, 16.544], [0.435, 7.274, 22.676], [6.114, 9.116, 13.451], [2.082, 0.818, 16.838], [2.825, 5.777, 12.188], [0.614, 8.227, 15.941], [5.609, 3.881, 14.786], [2.11, 7.069, 17.023], [6.708, 7.026, 14.591], [10.132, 2.254, 13.387], [0.406, 3.412, 14.987], [7.946, 9.244, 15.398], [1.151, 9.53, 12.568]]}, "structure_after_r2SCAN": {"cell_angstrom": [10.5, 10.5, 28.0], "elements": "O O Si O Si O O O O O Si Si O O O O O O O Si O O Si O O O O O Si O O O O Si O Si O Si O O Si O O O Si O O O Si O Si Si Si Si Si O O O O O O O O O Si Si Si Si O Si O Si O O O Hf O O O O O O O Hf Hf O O O O O Hf Hf O O O O O O Hf Hf O O Hf O Hf O O Hf Hf O Hf Hf O O Hf O Hf O O Hf O O O O O O Hf O Hf O O Hf O O O Hf O Hf Hf O O Hf Hf O Po O O Po O O O O Y O Y", "tags": "11101100100001111100010011001010101110101001101101000000001100000111111121221212111222211121221111211111122112211222122221212222112211121122211211111111111", "positions_angstrom": [[1.92, 3.582, 12.197], [10.116, 4.643, 9.41], [2.364, 0.44, 9.533], [2.556, 7.418, 8.775], [2.54, 2.161, 11.867], [8.153, 1.029, 13.49], [2.048, 0.667, 7.948], [3.734, 3.728, 6.014], [1.592, 9.543, 9.975], [0.396, 8.59, 7.73], [4.088, 7.032, 8.424], [5.14, 9.681, 6.895], [4.251, 5.845, 7.337], [4.039, 2.483, 11.343], [4.778, 8.401, 12.109], [7.816, 4.591, 12.603], [0.224, 7.319, 9.964], [0.279, 5.438, 11.715], [7.866, 5.01, 7.625], [4.957, 4.532, 6.699], [5.914, 10.472, 8.097], [8.189, 0.021, 9.417], [1.022, 4.642, 8.588], [4.654, 8.32, 7.634], [6.247, 1.528, 10.236], [6.446, 8.738, 10.222], [7.579, 8.41, 7.926], [7.849, 2.363, 8.364], [9.284, 1.526, 12.353], [9.134, 9.117, 5.853], [2.505, 1.011, 13.029], [1.551, 3.405, 7.676], [6.989, 4.294, 9.999], [1.189, 8.236, 9.078], [10.334, 10.282, 14.524], [9.988, 5.947, 10.41], [9.17, 7.342, 16.787], [7.139, 3.821, 8.444], [1.55, 5.493, 14.491], [9.204, 5.132, 5.482], [1.809, 4.969, 11.406], [6.347, 9.361, 5.82], [3.873, 10.435, 6.222], [2.105, 4.865, 9.788], [2.234, 6.612, 13.547], [7.524, 7.031, 5.739], [6.26, 6.351, 11.727], [1.734, 1.535, 10.553], [2.306, 0.413, 6.364], [3.918, 0.283, 9.988], [7.704, 5.474, 6.077], [7.001, 9.549, 8.92], [0.225, 5.644, 5.87], [2.143, 3.384, 6.134], [7.676, 8.526, 6.3], [5.615, 3.677, 7.915], [6.231, 4.824, 5.67], [2.024, 1.841, 5.631], [4.792, 6.747, 9.804], [8.641, 2.188, 10.999], [0.423, 7.21, 5.414], [0.58, 5.734, 7.464], [1.295, 9.807, 5.698], [1.266, 4.502, 5.305], [0.193, 8.676, 6.138], [5.539, 7.576, 10.958], [7.369, 5.261, 11.236], [7.8, 1.548, 9.793], [8.474, 6.306, 10.649], [8.85, 10.933, 14.856], [5.21, 0.537, 12.452], [4.913, 1.162, 11.005], [9.169, 7.5, 20.576], [3.967, 1.553, 18.768], [7.42, 10.252, 22.349], [5.672, 8.964, 21.97], [4.886, 1.908, 16.227], [2.174, 4.98, 20.386], [2.849, 2.919, 14.787], [3.923, 2.57, 22.408], [0.282, 6.44, 18.672], [2.439, 9.523, 15.281], [5.142, 4.061, 17.721], [9.176, 3.721, 21.974], [0.421, 1.136, 20.875], [5.677, 4.972, 20.389], [0.425, 2.57, 22.403], [4.895, 9.696, 14.862], [0.338, 1.54, 18.789], [7.692, 3.632, 17.853], [9.17, 8.964, 21.968], [9.103, 2.158, 17.912], [3.917, 10.254, 22.344], [7.421, 7.812, 22.396], [6.953, 5.927, 16.425], [9.909, 10.644, 11.813], [3.845, 6.461, 18.857], [7.566, 6.423, 18.752], [7.421, 6.381, 20.87], [7.177, 5.432, 14.34], [5.447, 7.94, 17.143], [3.992, 5.919, 16.468], [3.856, 7.958, 15.871], [10.24, 3.773, 17.21], [9.365, 8.4, 18.616], [3.918, 7.814, 22.396], [3.921, 5.009, 22.341], [5.649, 5.992, 18.071], [2.13, 2.177, 18.223], [0.417, 10.255, 22.34], [3.92, 6.383, 20.87], [3.355, 0.996, 15.106], [7.412, 1.279, 18.697], [7.425, 2.568, 22.41], [3.922, 1.136, 20.882], [0.423, 5.011, 22.337], [2.165, 5.873, 18.061], [5.675, 10.222, 20.391], [2.172, 7.502, 20.572], [5.676, 3.718, 21.976], [2.174, 2.25, 20.587], [8.944, 4.921, 15.237], [5.671, 7.496, 20.579], [7.771, 9.166, 17.997], [2.169, 10.226, 20.386], [9.174, 4.975, 20.386], [2.174, 3.722, 21.972], [5.674, 2.247, 20.594], [4.173, 4.003, 15.824], [9.032, 1.51, 16.041], [9.172, 2.25, 20.59], [7.423, 1.133, 20.883], [0.172, 9.498, 17.596], [1.198, 7.846, 13.336], [3.628, 7.128, 14.17], [2.17, 8.966, 21.965], [2.417, 3.983, 17.434], [5.751, 2.231, 18.089], [0.42, 6.385, 20.864], [7.426, 5.008, 22.344], [9.165, 10.225, 20.389], [8.811, 5.243, 17.312], [7.293, 8.122, 16.37], [0.422, 7.815, 22.392], [6.161, 9.408, 13.323], [2.1, 1.201, 16.584], [2.749, 6.065, 12.075], [0.601, 8.648, 15.817], [5.609, 4.326, 14.571], [2.107, 7.535, 16.869], [6.793, 7.448, 14.363], [10.235, 2.477, 13.216], [0.366, 3.73, 14.844], [7.84, 9.732, 15.252], [1.102, 9.83, 12.587]]}, "run_times": ["melt and quench of 2 cells with the learned potential PET-MAD, 64 runs (155 atoms): 2,011 to 4,575 s each on 4 vCPUs (AMD EPYC, Intel Xeon).", "r²SCAN relaxation, 128 runs (155 atoms): 317 to 1,698 s each on 16 vCPUs (AMD EPYC, Intel Xeon).", "HSE06 single point, 4 runs (155 atoms): 602 to 861 s each on 16 vCPUs (AMD EPYC)."]}